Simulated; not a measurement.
{"formula": "InSe3", "space_group": "P1", "property": "large polarons", "method": {"name": "r²SCAN+rVV10, by Fröhlich's model and Feynman's solution of it, from the band masses, the Born charges and the vibrations at Γ, with the response to a field in r²SCAN", "program": "dft", "known_error": "In our tests on six simple semiconductors and halides, the electrons' coupling lay within 20% of the value that follows from measurements in five (listed by Devreese, arXiv:cond-mat/0004497) and was half of it in CuCl (whose measured phonon we took from memory), and holes, edges of d or f bands and compounds of Pb, Bi or Po weren't tested."}, "notes": ["Spin–orbit coupling is left out. Where an edge is made of the levels of In or Se, other than s levels, it can change that carrier's mass severalfold, and the other values change with the mass.", "Masses are in electron masses, at the polar phonons' energy from each band edge, and α is the Fröhlich coupling. The model leaves out short-range forces, which can trap a carrier whatever its α.", "Here k is in the reciprocal vectors of the cell that is given."], "caution": "Some of these results are doubtful; see the notes after them.", "values": {"electron_frohlich_coupling": null, "electron_polaron_binding_meV": null, "electron_polaron_mass_m_e": null, "hole_frohlich_coupling": null, "hole_polaron_binding_meV": null, "hole_polaron_mass_m_e": null, "mean_longitudinal_polar_phonon_meV": null}, "structure": {"cell": {"a": 3.958, "b": 7.091, "c": 8.586, "alpha": 71.81, "beta": 88.46, "gamma": 80.68}, "sites": [["In", "1a", 0, 0, 0], ["In", "1a", 0.4626, 0.276, 0.6024], ["Se", "1a", 0.033, 0.3248, 0.2339], ["Se", "1a", 0.3261, 0.5425, 0.3147], ["Se", "1a", 0.4531, 0.0375, 0.2218], ["Se", "1a", 0.5684, 0.7863, 0.912], ["Se", "1a", 0.5727, 0.9018, 0.621], ["Se", "1a", 0.9267, 0.3548, 0.7749]], "relaxed_in": "r²SCAN+rVV10", "starting_structure": "a calculated one from the Alexandria database"}, "ground_state": {"method": "r²SCAN+rVV10", "program": "dft", "energy_above_hull_meV_per_atom": 84, "magnetic_order": "none"}, "notes_on_the_results": {"notes": ["A polar vibration is so soft that the coupling depends on small errors in the forces. The lowest polar one lies at 27 cm⁻¹, and its kinetic energy is 91% Se. Adding (2.5 meV)² to the square of each vibration's energy changes the coupling by more than our limit of 8%.", "ε∞ is 8.94 and ε₀ is 13.7, and 1/ε∞ − 1/ε₀, as a mean over directions, is 0.0366. The longitudinal polar modes that screen most lie between 7 and 28 meV. One mean stands for them only roughly. Of all this, only ε∞ counts as a value.", "Electrons, at a point near k = (0.14, 0.02, 0.27): the conductivity mass is 0.41, and α uses ⟨√m⟩² = 0.42. Summed over the polar modes, α is 0.76, and with a mean phonon of 15 meV the length √(ħ/2mω) is 24.7 Å. The polaron is bound by 11.5 meV, and its mass is 0.47. None of these numbers for the electrons counts as a value, since they rest on that soft vibration, and since in r²SCAN+rVV10 another valley at a point near k = (−0.01, 0.28, 0.43), or a flat stretch of the band, lies within 0.05 eV of their edge, and the model leaves that out.", "Holes, at the zone-boundary point k = (0, 0, 0.5): the conductivity mass is 0.90, and α uses ⟨√m⟩² = 1.5. Summed over the polar modes, α is 1.28, and with a mean phonon of 15 meV the length √(ħ/2mω) is 13.2 Å. The polaron is bound by 19.6 meV, and its mass is 1.4. With the band's anisotropy, the coupling is taken to add to the polaron's mass as α = 2.25 would in a round band. By direction and band, the masses run from about 0.34 to 12 or more, so one mass stands for them only roughly. None of these numbers for the holes counts as a value, since they rest on that soft vibration.", "With so narrow a calculated gap, ε∞ and a light band's mass can be far off, and the polarons' values with them.", "The remaining notes are on the crystal's structure and ground state.", "Another structure of this formula, one from Alexandria in space group P1 too but with its atoms arranged differently, lies 22 meV per atom below the crystal.", "In r²SCAN+rVV10, a gap as narrow as this crystal's is often half the real one, or less."]}, "run_times": {"this_property": ["r²SCAN+rVV10 finite-difference Γ-point phonons with their ground state (8 atoms, 192 k-points): 5.6 min on 16 vCPUs (AMD EPYC).", "r²SCAN DFPT permittivity and Born charges with their ground state (8 atoms, 192 k-points, 624-point k-mesh for the density and further k-points of its own for the field's response): 5.5 min on 16 vCPUs (AMD EPYC).", "r²SCAN+rVV10 single point with band energies, 4 runs (8 atoms, 112 k-points): from 10 s (bands at 30 k-points) to 22 s (bands at 189 k-points) on 16 vCPUs (AMD EPYC), summing to 67 s.", "Together these used 3.2 vCPU-hours."]}}